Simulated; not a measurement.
{"material": "amorphous Zn₅₇Si₂₂Sn₂₁ oxide", "nominal_atomic_percent": {"O": 58.85, "Si": 9.05, "Sn": 8.64, "Zn": 23.46}, "how_its_cells_were_made": "The learned potential PET-MAD-S 1.6 cooled 6 melts of about 100 atoms (starting temperature 3600 to 4000 K) at 80 to 89 K/ps, with its pressure corrected to DFT's, to 45% of their starting temperature, and then to 300 K in a few ps. VASP, in r²SCAN+rVV10 without spin, then relaxed each glass's atoms and volume at 0 K. Springs kept the hot anions from pairing. So fast a quench leaves more disorder than a real glass has, and the composition may really crystallise or unmix.", "cell": "Number 4 of 6. One cell's values scatter about the glass's.", "atoms_in_the_cell": {"O": 59, "Si": 9, "Sn": 9, "Zn": 23}, "structure": {"method": "A learned potential's quench, last relaxed in r²SCAN+rVV10 by our DFT code.", "cubic_cell_side_angstrom": 10.69, "positions_angstrom": {"O": [[9.39, 2.28, 9.21], [8.17, 2.29, 3.02], [7.54, 4.71, 1.91], [9.9, 8.37, 5.73], [9.07, 7.07, 3.24], [9.87, 10.27, 0.03], [3.55, 1.4, 7.39], [10.42, 5.37, 6.31], [4.5, 1.67, 10.6], [0.66, 0.08, 8.51], [2.69, 5.35, 6.2], [8.22, 10.66, 4.43], [6.46, 2.15, 5.16], [1.68, 3.75, 0.06], [4.74, 4.2, 1.26], [2.62, 0.03, 4.75], [5.89, 5.12, 4.73], [3.61, 4.16, 8.74], [3.0, 0.25, 1.85], [0.92, 3.06, 8.05], [2.08, 2.66, 5.38], [6.32, 1.22, 8.23], [0.48, 0.57, 6.01], [6.92, 7.19, 10.46], [3.6, 8.56, 2.82], [0.57, 1.46, 3.57], [4.84, 3.66, 6.46], [4.73, 7.0, 8.07], [3.38, 5.37, 3.19], [8.31, 4.68, 4.84], [7.44, 10.13, 9.6], [5.47, 10.28, 2.94], [1.55, 9.07, 10.39], [1.11, 1.05, 0.3], [8.75, 0.29, 7.41], [6.03, 6.85, 2.53], [6.38, 4.71, 9.76], [4.72, 9.31, 0.54], [2.04, 8.65, 6.51], [10.18, 7.95, 8.41], [9.71, 7.75, 0.68], [2.56, 3.0, 2.3], [4.01, 6.61, 0.33], [4.71, 3.11, 3.69], [7.15, 7.8, 4.81], [7.54, 6.49, 7.43], [9.84, 3.39, 1.24], [3.88, 9.63, 8.54], [4.57, 7.73, 5.4], [10.39, 9.52, 2.57], [7.94, 9.49, 1.75], [1.42, 7.25, 3.75], [9.87, 5.45, 9.62], [2.2, 6.84, 9.08], [6.51, 9.58, 7.07], [9.66, 2.77, 5.85], [1.27, 6.39, 0.96], [7.47, 2.4, 0.54], [0.11, 4.45, 3.97]], "Si": [[0.72, 10.47, 10.1], [4.17, 9.89, 2.01], [8.26, 3.22, 1.7], [7.31, 10.61, 8.04], [1.54, 1.22, 4.92], [3.82, 3.93, 2.6], [5.59, 3.53, 4.98], [9.79, 4.3, 5.27], [9.43, 9.23, 1.25]], "Sn": [[5.9, 5.83, 0.79], [3.6, 8.2, 9.82], [10.64, 3.62, 9.94], [7.45, 5.96, 3.65], [0.36, 7.17, 9.98], [2.76, 3.38, 7.13], [10.26, 1.62, 7.49], [6.13, 7.7, 6.71], [8.88, 8.86, 4.17]], "Zn": [[4.08, 5.92, 4.9], [0.04, 6.8, 2.39], [2.29, 8.79, 4.53], [2.87, 10.33, 6.94], [1.15, 0.15, 2.21], [0.21, 9.27, 7.12], [9.4, 6.89, 6.93], [2.83, 7.03, 7.19], [2.81, 5.18, 10.21], [7.98, 6.05, 9.31], [5.49, 8.38, 3.72], [8.37, 0.99, 10.31], [9.37, 1.49, 4.36], [5.21, 5.07, 8.23], [6.7, 9.0, 0.33], [2.77, 6.91, 2.14], [2.79, 2.05, 0.56], [5.36, 1.62, 6.67], [1.21, 5.83, 5.0], [0.7, 3.32, 2.53], [4.52, 0.63, 9.11], [6.74, 0.92, 3.55], [5.77, 2.99, 10.44]]}}, "density": {"method": "The volume that VASP's r²SCAN+rVV10 gave after the learned potential's quench.", "known_error": "It was 4% from the measured density (root mean square) in 45 oxide glasses and dense films.", "g_per_cm3": 5.12}, "thermal_conductivity": {"method": "Calculated by the harmonic theory of Allen and Feldman, in r²SCAN+rVV10 without spin, by our plane-wave PAW DFT code. That relaxed the cell's atoms again at its volume, to 0.003 eV/Å, and found its force constants by perturbation theory, at 500 eV and Γ. They were interpolated to 4×4×4 wavevectors, with the long-ranged forces of the Born charges. A mode's diffusivity sums its couplings to the others by the heat flux, and we gave that sum's delta function a Gaussian's standard deviation of 1.1 meV, which is four spacings of the lower half of the modes. The modes have Bose–Einstein statistics, and the structure is frozen at every temperature. Anharmonicity, the long free paths of sound waves, any electrons' heat and a film's interfaces are left out.", "known_error": "It usually reads low, and it failed its check on films. For about 55 bulk oxide glasses at room temperature, it gave a median 0.8 of the measured value, and 0.65 to 1.1 for eight in ten. About a quarter of those were measured as diffusivities, which we multiplied by our own heat capacities. For 19 oxide and nitride films the median was 0.8 too, but that range was 0.5 to 1.6, and it predicted the changes between one laboratory's films no better than assuming none. In–Zn and In–Ga–Zn oxides read 0.45 to 0.75, and no oxide of Hf or Zr could be checked. Other temperatures are nearly unchecked, and the cold values can be much lower still, as Si₃N₄'s was at 100 K.", "at_300_k_w_per_m_k": 0.7, "along_x_y_and_z_at_300_k_w_per_m_k": [0.711, 0.673, 0.717], "by_temperature_w_per_m_k": {"100 K": 0.418, "150 K": 0.537, "200 K": 0.613, "250 K": 0.664, "300 K": 0.7, "400 K": 0.744, "500 K": 0.768, "600 K": 0.783}}, "dielectric_response": {"method": "Perturbation theory in r²SCAN+rVV10 by our DFT code, on a shifted 2×2×2 mesh, with the ions' part from the harmonic modes at Γ. One soft mode can dominate that part in a cell.", "known_error": "These weren't themselves checked against measurements. In 356 oxide cells both constants were a median 2% above those of a method in VASP, whose static constant erred by about 25% against measured oxides. That one was 1.6 to 1.8 times too high for five of nine films with much La or Zr, and only 0.4 to 0.6 of the four highest measured constants, those of Nb₂O₅, SrTa₂O₆, LaLuO₃ and a bismuth borate.", "electronic_dielectric_constant": 3.59, "static_dielectric_constant": 12.3, "mean_born_charges_e": {"O": -1.93, "Si": 3.24, "Sn": 3.92, "Zn": 2.14}}, "run_times": ["r²SCAN+rVV10 relaxation, perturbation theory with a field and Allen–Feldman sums in our DFT code (100 atoms): 482 s on 16 vCPUs (AMD EPYC)."]}